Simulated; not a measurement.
{"formula": "Hf2Co3Zn2", "space_group": "C2/m", "property": "orbital make-up of the electronic states", "method": {"name": "r²SCAN, with Löwdin's projections of the states", "program": "our DFT code", "known_error": "In our tests on 61 crystals, our DFT code and VASP agreed within 0.05 eV on a centre and 1 point on a share nine times in ten, but another choice of orbitals often changes a share by 10 to 60% of itself, and typically moves a centre by 0.1 eV, or by 0.3 for an early metal's d and 0.7 for a metal's p."}, "notes": ["Our DFT code projects the states on free atoms' orbitals, made orthogonal by Löwdin's method, and our own script averages over energy, so counts and shares are approximate.", "A shell's centre is the mean energy of the middle 80% of its filled states, over all its element's atoms, and its marks are the means around their 10% and 90% points. Its count includes its share of the bonds, so a formally empty shell has one too.", "In our tests against measurement (in arXiv:1505.05245 and arXiv:2007.11150), r²SCAN put the d states of Zn and Cd 1.6 to 3.2 eV too high.", "Energies are from the Fermi level, and states are counted down to −12 eV, or −17 for Hf 5d and Zn 3d. A shell may have gaps between its marks, so its centre is a mean and needn't be a level. Weight in a distant band can pull a mark far out, and the centre too.", "Densities of states are of both spins, and are converged to about 5%, except beside narrow peaks and in dips. Those at the Fermi level are averaged over about 0.1 eV, so beside a steep edge they take in its tail.", "The rest of the states lies in shells that aren't named, such as most elements' outer s, or in no orbital, as between the atoms. Most metals' empty p shells aren't projected on, so their neighbours' counts and shares take in part of that weight.", "These states are calculated without spin–orbit coupling, which would split Hf 5d.", "The remaining notes are on the crystal's structure and ground state.", "r²SCAN puts the magnetic metals Cr, Fe and Co too low in energy beside many of their compounds, so one that has been made can seem unstable, most of all where that element is among its competing phases.", "r²SCAN can give a metal moments that are too large, or that the real one lacks, and can choose the wrong order."], "structure": {"cell": {"a": 7.494, "b": 4.353, "c": 6.798, "beta": 114.37}, "sites": [["Hf", "4i", 0.2759, 0, 0.8455], ["Co", "2a", 0, 0, 0], ["Co", "4i", 0.4446, 0, 0.3015], ["Zn", "4i", 0.1467, 0, 0.401]], "relaxed_in": "r²SCAN", "starting_structure": "a calculated one from the Alexandria database"}, "values": {"filled_shells": {"Hf 5d": {"electrons_per_atom": 3.4, "centre_eV": -2.58, "lower_mark_eV": -5.3, "upper_mark_eV": -0.7}, "Co 3d": {"electrons_per_atom": 7.9, "centre_eV": -2.24, "lower_mark_eV": -3.7, "upper_mark_eV": -1.0}, "Zn 3d": {"electrons_per_atom": 9.9, "centre_eV": -7.46, "lower_mark_eV": -7.7, "upper_mark_eV": -7.0}}, "states_at_the_fermi_level_per_eV_per_atom": 0.24, "mean_states_per_eV_per_atom_in_ranges_from_the_fermi_level": {"−1.5 to 0 eV": 0.85, "−0.3 to 0 eV": 0.33, "0 to 0.3 eV": 0.17, "0 to 1.5 eV": 0.55}, "shares_at_the_fermi_level_percent": {"Co 3d": 36, "Hf 5d": 33, "Zn 3d": 1, "the rest": 30}, "states_at_the_fermi_level_per_eV_per_atom_of_its_element": {"Hf 5d": 0.27, "Co 3d": 0.2, "Zn 3d": 0.007}}, "ground_state": {"method": "r²SCAN", "program": "our DFT code", "energy_above_hull_meV_per_atom": 28, "magnetic_order": "ferromagnetic"}, "notes_on_the_results": {"notes": ["Within 1.5 eV of the Fermi level the density of states, per eV and atom and averaged over about 0.1 eV, is highest (1.37) at −1.40 eV. Within 1.5 eV of the Fermi level it is lowest (0.15) at +0.25 eV."]}, "run_times": {"this_property": ["Our DFT code, r²SCAN single point with density of states (7 atoms, 10×10×10 k-mesh, 19×19×19 k-mesh for the density of states, spin-polarised): 4.1 min on 16 vCPUs (Intel Xeon)."]}}